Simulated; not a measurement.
{"formula": "LaInAl3", "space_group": "Imma", "property": "optical response and colour of a metal", "method": {"name": "r²SCAN", "program": "dft", "known_error": "In our tests on 21 metals, its reflectance near 633 nm missed the measured one by 4 percentage points in the median, but by 19 to 28 in copper, TiN and AuAl₂, and in an earlier test by 38 in VN."}, "notes": ["The spectrum is that of independent particles, without local fields or spin–orbit coupling. The free electrons' damping isn't calculated, but taken as 0.1 eV. The transitions between bands are smeared by 0.1 eV, and their lifetimes, which would smooth peaks and dips, are left out.", "A reflectance is a flat surface's at normal incidence, and the colour is that of its mirror reflection in daylight. They and ε are means over polarisations. The film is free-standing and has that mean ε, and the sunlight is AM1.5G. The sphere is far smaller than the wavelength, and a value for a range is a mean over photon energy.", "r²SCAN misplaces the f levels of La, so the transitions from or to them are unreliable.", "The lowest plasmon is taken as the first energy at which ε₁ rises through zero with an ε₂ under 2, or under 5 if that zero is sharp. The strongest peak of energy loss can lie far higher. Over 8 eV ε₁ often grazes zero, so the plasmon can be many eV wide, and another zero could have counted. Its energy hasn't been tested against measurement."], "structure": {"cell": {"a": 4.611, "b": 6.795, "c": 14.184}, "sites": [["La", "4e", 0, 0.25, 0.3789], ["In", "4a", 0, 0, 0], ["Al", "4e", 0, 0.25, 0.6209], ["Al", "8h", 0, 0.0543, 0.7989]], "relaxed_in": "r²SCAN", "starting_structure": "a calculated one, made by putting other elements into a structure from the Materials Project or the Crystallography Open Database and relaxing it with the learned potential PET-OMat"}, "values": {"unscreened_plasma_energy_of_free_electrons_eV": 4.29, "least_unscreened_plasma_energy_over_polarisations_eV": 3.49, "polarisation_of_plasmon_and_onset": "along a", "lowest_plasmon_eV": 13.08, "interband_onset_eV": null, "reflectance_percent": {"450 nm": 68, "550 nm": 70, "633 nm": 70, "650 nm": 70}, "permittivity_at_633_nm": {"ε1": -15, "ε2": 31}, "interband_ε2": {"0.5 eV": 81, "0.75 eV": 59, "1 eV": 50, "1.25 eV": 53, "1.5 eV": 47, "2 eV": 30, "3 eV": 13, "5 eV": 7.3}, "plasmonic_quality_−ε1/ε2_at_633_nm": 0.48, "colour_CIELAB": {"L*": 87, "a*": 0, "b*": 2, "C*": 2}, "sunlight_absorbed_by_an_opaque_piece_percent": 30, "daylight_through_a_10_nm_film_percent": 14, "width_of_hyperbolic_range_eV": 0.0, "absorption_of_a_small_sphere_in_water_um2_per_um3": {"400 to 700 nm": 11, "700 to 1350 nm": 2.9}, "mean_interband_ε2_from_800_to_2500_nm": 56}, "ground_state": {"method": "r²SCAN", "program": "dft", "energy_above_hull_meV_per_atom": 16, "magnetic_order": "none"}, "notes_on_the_results": {"notes": ["The free electrons' plasma energy is 4.29 eV (5.4 along a, 3.5 along b and 3.7 along c). The plasmon is given for light polarised along a, where the crystal conducts best. With the transitions between bands, the lowest plasmon lies at 13.08 eV, where that polarisation's ε₁ rises through zero and ε₂, with the free electrons' part, is 0.16.", "For light polarised along a, the ε₂ of the transitions between bands is already over 1 at 0.3 eV, the lowest energy that is looked at, so no onset is given. A clear window, in which it stays under 1 just above the plasmon, is looked for only where the plasmon lies under 5 eV.", "At 633 nm, depending on the polarisation, it reflects 73% along a, 66% along b and 72% along c, a contrast of 7 points.", "The absorption of a small sphere of it in water has no strong, clear peak between 0.5 and 5 eV, but rises to 68 μm² per μm³ by 5 eV. The sphere's plasmon needs ε₁ near −3.5 and a small ε₂.", "From 0.75 eV to 1.35 eV, ε₁ is negative for one polarisation and positive for another. But to count as hyperbolic it has to be larger in size than ε₂ in both, and no such range is 0.05 eV wide. Within that stretch it comes nearest at 0.96 eV, where ε is −18 + 50i along a, 1.8 + 44i along b and 9.7 + 61i along c."]}, "run_times": {"this_property": ["r²SCAN single point with independent-particle optics (10 atoms, 320 k-points, 160-point k-mesh for the optics, 121 bands, k·p interpolation between the k-points): 1.8 min on 4 vCPUs (AMD EPYC)."]}}